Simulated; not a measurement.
{"formula": "La2S3", "space_group": "Pnma", "property": "relaxed structure and ground state", "method": {"name": "vdW-DF2", "program": "VASP 6.6.1", "in_general": "The crystal is relaxed with density functional theory in VASP, a plane-wave PAW code, using vdW-DF2, a nonlocal van der Waals functional, with spin. DFT starts from a learned potential's guess (PET-MAD or PET-OMat) where that lies near the starting structure, and from the starting structure too where the guess goes far. A few collinear magnetic orders are tried wherever a moment survives, and the relaxation keeps the starting symmetry unless such an order lowers it. All this is at 0 K, for perfectly ordered crystals, without zero-point energy, spin–orbit coupling or a Hubbard U. VASP gives the energies, forces and stresses, and our own optimiser moves the atoms and the cell, with the stress corrected for the finite cutoff."}, "values": {"volume_Å3_per_atom": 27.11, "density_g_per_cm3": 4.58, "formation_energy_eV_per_atom": -2.413, "band_gap_eV": 1.29, "least_direct_gap_eV": 1.29, "magnetic_order": "none"}, "structure": {"cell": {"a": 7.843, "b": 4.24, "c": 16.303}, "sites": [["La", "4c", 0.1469, 0.25, 0.2049], ["La", "4c", 0.2655, 0.25, 0.9565], ["S", "4c", 0.0134, 0.25, 0.3918], ["S", "4c", 0.1476, 0.25, 0.7807], ["S", "4c", 0.3719, 0.25, 0.5672]], "relaxed_in": "vdW-DF2", "starting_structure": "a measured one from the Crystallography Open Database", "before_relaxation": {"space_group": "Pnma", "cell": {"a": 7.66, "b": 4.22, "c": 15.95}, "sites": [["La", "4c", 0.146, 0.25, 0.204], ["La", "4c", 0.265, 0.25, 0.955], ["S", "4c", 0.009, 0.25, 0.391], ["S", "4c", 0.144, 0.25, 0.779], ["S", "4c", 0.371, 0.25, 0.566]]}}, "measured": ["Measured at an unlisted temperature: a = 7.660 Å, b = 4.220 Å and c = 15.950 Å (Materials Research Bulletin 4, 227, 1969; COD 1527122). The relaxed volume is 5.2% larger. In the measured cell, the relaxed fractional coordinates put every atom within 0.04 Å of its measured place."], "notes_on_the_results": {"notes": ["Relaxed La₂S₃: space group Pnma, 20 atoms in the primitive cell, 27.11 Å³ per atom, 4.58 g/cm³", "Neighbours: La1 has 8 S at 2.94 to 3.28 Å. La2 has 7 S at 2.94 to 3.15 Å. S1 has 5 La at 2.94 to 3.28 Å. S2 has 5 La (2 at 2.94, 1 at 3.01 and 2 at 3.14 Å). S3 has 5 La (2 at 2.99, 2 at 3.09 and 1 at 3.11 Å).", "Formation energy: −2.413 eV per atom, from double hcp La (space group P6_3/mmc) and orthorhombic S₈ (space group Fddd).", "Magnetism: no moments survive from a start with parallel spins.", "Band gap (vdW-DF2): 1.29 eV, direct, at Γ."]}, "run_times": {"this_calculation": ["VASP, vdW-DF2 single point, 2 runs (20 atoms): 2.3 min (48 k-points) and 2.5 min (12 k-points, spin-polarised, light settings) on 32 vCPUs.", "The learned potential PET-OMat, finite-difference Hessian to precondition DFT's relaxation (20 atoms): 8 s on 4 vCPUs (AMD EPYC).", "VASP, vdW-DF2 relaxation (20 atoms, 12 k-points, 6 steps): 6.2 min on 32 vCPUs (AMD EPYC).", "VASP, vdW-DF2 single point with band energies (20 atoms, 16 k-points, bands at 72 k-points): 6.8 min on 32 vCPUs (AMD EPYC).", "Together these used 9.5 vCPU-hours."]}}